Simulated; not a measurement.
{"formula": "CrP2Se6", "space_group": "R3", "property": "phonon spectrum", "method": {"name": "harmonic phonons by finite displacements in r²SCAN+rVV10", "program": "The DFT code for the forces and phonopy 4.13 for the dynamical matrices, with our own scripts for the force constants, their interpolation and the sums", "known_error": "In our tests on crystals that r²SCAN makes magnetic metals, the highest optical frequency at Γ, without any longitudinal shift, was typically 4% from the measured one and at worst 19% (12 crystals), but it gave a stable ferromagnet (hcp Co) a large imaginary mode in two programs. Those tests had phonopy's usual interpolation, and not this one, which hasn't been tested against measurement. It's least sure for the softest sound waves, which it can make too stiff or too soft, and so for the displacements, above all in layers, chains or molecules."}, "notes": ["The force constants are from frozen waves at 4 distinct wavevectors, on a superlattice that is at least 12 Å across. The softest waves were calculated again with more k-points.", "The electrons are smeared by 0.15 eV, which weakens any anomaly that comes from the Fermi surface.", "The sums over the modes are given whether or not the crystal survives to each temperature, and leave out anharmonicity, thermal expansion, the electrons' part and the spins' part.", "The k-points can move a metal's low modes far: in our tests a denser mesh raised one by half in one metal, and made a large imaginary one real in another.", "An instability that the Fermi surface causes between the calculated wavevectors could be missed, as could a weak one to a uniform strain.", "The Debye temperature is that of a Debye spectrum with the same mean frequency, and can lie far from the usual one, which rests on the sound waves.", "Wavevectors q are in the reciprocal axes of the conventional cell.", "The remaining notes are on the crystal's structure and ground state.", "Without a U, r²SCAN+rVV10 can turn an insulating sulfide or selenide with moments into a metal, as r²SCAN did GaV₄S₈ in our tests, though most such metals had no gap in HSE06 either.", "r²SCAN+rVV10 can give a metal moments that are too large, or that the real one lacks, and can choose the wrong order."], "caution": "Some of these results are doubtful; see the notes after them.", "values": {"has_imaginary_modes": false, "highest_frequency_cm-1": 496, "optical_frequencies_at_gamma_cm-1": [62, 62, 87, 88, 98, 98, 127, 127, 136, 136, 142, 155, 159, 159, 208, 216, 216, 257, 289, 417, 417, 423, 423, 493], "frequencies_at_zone_boundary_cm-1": {"q = (0, 0, 3/2)": [21, 21, 43, 63, 63, 84, 86, 92, 92, 128, 128, 136, 136, 138, 150, 161, 161, 209, 214, 214, 257, 288, 419, 419, 422, 422, 495], "q = (0, 1/2, 1)": [36, 53, 63, 73, 78, 79, 85, 99, 101, 104, 113, 132, 134, 146, 149, 157, 162, 204, 221, 223, 254, 300, 400, 412, 412, 414, 495], "q = (1/2, 0, 1/2)": [37, 50, 63, 71, 77, 78, 87, 100, 101, 103, 115, 134, 135, 144, 151, 157, 159, 203, 219, 225, 254, 300, 402, 409, 411, 417, 496]}, "dispersion_cm-1": {"(ζ, 0, 0)": {"ζ = 0": [0, 0, 0, 62, 62, 87, 88, 98, 98, 127, 127, 136, 136, 142, 155, 159, 159, 208, 216, 216, 257, 289, 417, 417, 423, 423, 493], "ζ = 3/4*": [36, 40, 61, 70, 71, 76, 82, 91, 94, 121, 125, 133, 134, 139, 151, 159, 162, 206, 216, 221, 256, 294, 410, 413, 417, 419, 495], "ζ = 3/2": [36, 53, 63, 73, 78, 79, 85, 99, 101, 104, 113, 132, 134, 146, 149, 157, 162, 204, 221, 223, 254, 300, 400, 412, 412, 414, 495]}, "(ζ, ζ, 0)": {"ζ = 0": [0, 0, 0, 62, 62, 87, 88, 98, 98, 127, 127, 136, 136, 142, 155, 159, 159, 208, 216, 216, 257, 289, 417, 417, 423, 423, 493], "ζ = 1/3*": [50, 56, 70, 72, 78, 83, 84, 88, 94, 111, 119, 123, 136, 140, 154, 156, 162, 203, 219, 225, 254, 301, 402, 405, 411, 414, 496], "ζ = 1/2": [36, 53, 63, 73, 78, 79, 85, 99, 101, 104, 113, 132, 134, 146, 149, 157, 162, 204, 221, 223, 254, 300, 400, 412, 412, 414, 495]}, "(0, 0, ζ)": {"ζ = 0": [0, 0, 0, 62, 62, 87, 88, 98, 98, 127, 127, 136, 136, 142, 155, 159, 159, 208, 216, 216, 257, 289, 417, 417, 423, 423, 493], "ζ = 3/4*": [15, 16, 29, 62, 63, 85, 88, 94, 96, 127, 128, 135, 136, 140, 153, 160, 160, 209, 215, 216, 257, 289, 417, 418, 422, 423, 494], "ζ = 3/2": [21, 21, 43, 63, 63, 84, 86, 92, 92, 128, 128, 136, 136, 138, 150, 161, 161, 209, 214, 214, 257, 288, 419, 419, 422, 422, 495]}}, "density_of_states": {"bin_width_cm-1": 25, "percent_of_modes": [1, 6, 10, 16, 7, 13, 11, 0, 11, 0, 4, 3, 1, 0, 0, 0, 15, 0, 0, 4]}, "mean_frequency_cm-1": 189, "mean_frequency_by_element_cm-1": {"Cr": 204, "P": 355, "Se": 131}, "debye_temperature_of_the_mean_frequency_K": 362, "widest_gap_cm-1": 99, "branch_groups": [{"branches": 17, "range_cm-1": [0, 164], "kinetic_energy_percent": {"Se": 89}}, {"branches": 3, "range_cm-1": [203, 225], "kinetic_energy_percent": {"Se": 51, "Cr": 48}}, {"branches": 1, "range_cm-1": [254, 257], "kinetic_energy_percent": {"Cr": 68, "Se": 27}}, {"branches": 1, "range_cm-1": [288, 301], "kinetic_energy_percent": {"P": 53, "Se": 35, "Cr": 11}}, {"branches": 4, "range_cm-1": [400, 423], "kinetic_energy_percent": {"P": 82, "Se": 17}}, {"branches": 1, "range_cm-1": [493, 496], "kinetic_energy_percent": {"P": 97}}], "zero_point_energy_meV_per_atom": 35.1, "vibrational_free_energy_meV_per_atom": {"50 K": 34, "100 K": 29, "200 K": 9, "298 K": -22, "600 K": -158, "1000 K": -398}, "vibrational_entropy_J_per_K_mol_atoms": {"50 K": 4.9, "100 K": 13.2, "200 K": 25.8, "298 K": 34.5, "600 K": 51.0, "1000 K": 63.6}, "isochoric_heat_capacity_J_per_K_mol_atoms": {"50 K": 8.4, "100 K": 15.2, "200 K": 20.8, "298 K": 22.7, "600 K": 24.3, "1000 K": 24.7}, "isochoric_specific_heat_at_298_K_J_per_g_K": 0.348, "mean_on_site_force_constant_N_per_m": {"Cr": 142, "P": 261, "Se": 110}, "rms_displacement_along_one_axis_at_298_K_Å": {"Cr": 0.106, "P": 0.105, "Se": 0.121}, "rms_displacement_along_one_axis_at_0_K_Å": {"Cr": 0.046, "P": 0.048, "Se": 0.047}, "rms_displacement_by_axis_at_298_K_Å": {"Cr": {"c": 0.121, "perpendicular to c": 0.098}, "P": {"c": 0.115, "perpendicular to c": 0.099}, "Se": {"c": 0.131, "perpendicular to c": 0.116}}}, "structure": {"cell": {"a": 6.158, "c": 19.956}, "sites": [["Cr", "3a", 0, 0, 0], ["P", "3a", 0, 0, 0.2776], ["P", "3a", 0, 0, 0.3872], ["Se", "9b", 0.0027, 0.31, 0.0832], ["Se", "9b", 0.002, 0.6941, 0.916]], "relaxed_in": "r²SCAN+rVV10", "starting_structure": "a calculated one from the Alexandria database"}, "ground_state": {"method": "r²SCAN+rVV10", "program": "dft", "energy_above_hull_meV_per_atom": 22, "magnetic_order": "ferromagnetic"}, "notes_on_the_results": {"notes": ["For the interpolation, each force constant is shared among its pair's periodic images, with weights that fall as the seventh power of their distance, and the shares are then adjusted to meet Born and Huang's conditions of rotational invariance and zero stress. That leaves the modes at the superlattice's own wavevectors as they were calculated.", "The zone's boundary is listed only where a wave doubles the cell. The softest mode there has 80% of its kinetic energy on Se and 11% on P, and moves the atoms mostly perpendicular to c.", "The displacements are rough, since they rest on long waves that slide layers, chains or molecules past one another.", "The forces are those of its calculated ferromagnetic order at 0 K.", "The dispersion's lines are in the reciprocal axes of the conventional cell, and run from Γ up to the wave that doubles the primitive cell. A point with * is interpolated, which is least sure for the lowest branches, and can make a real mode imaginary, or an imaginary one real."]}, "run_times": {"this_property": ["r²SCAN+rVV10 single point, 92 runs (spin-polarised): from 20 s (9 atoms, 8×8×8 k-mesh) to 19 min (18 atoms, 784 k-points) on 16 vCPUs, summing to 4.9 h.", "phonopy, phonon spectrum and thermal properties from given force constants (9 atoms): 2 s on 4 vCPUs (Intel Xeon).", "phonopy, phonon spectrum and thermal properties from given force constants (9 atoms): 2 s on 1 vCPU (Intel Xeon).", "phonopy, phonon density of states from given force constants (9 atoms): 1 s on 1 vCPU (Intel Xeon).", "phonopy, phonon dispersion from given force constants (9 atoms): 1 s on 1 vCPU (Intel Xeon).", "Together these used 78 vCPU-hours."]}}